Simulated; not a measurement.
{"formula": "Ta5NbMo4", "space_group": "P4/mmm", "property": "orbital make-up of the electronic states", "method": {"name": "r²SCAN, with Löwdin's projections of the states", "program": "our DFT code", "known_error": "In our tests on 61 crystals, our DFT code and VASP agreed within 0.05 eV on a centre and 1 point on a share nine times in ten, but another choice of orbitals often changes a share by 10 to 60% of itself, and typically moves a centre by 0.1 eV, or by 0.3 for an early metal's d and 0.7 for a metal's p."}, "notes": ["Our DFT code projects the states on free atoms' orbitals, made orthogonal by Löwdin's method, and our own script averages over energy, so counts and shares are approximate.", "A shell's centre is the mean energy of the middle 80% of its filled states, over all its element's atoms, and its marks are the means around their 10% and 90% points. Its count includes its share of the bonds, so a formally empty shell has one too.", "Energies are from the Fermi level, and states are counted down to −17 eV. A shell may have gaps between its marks, so its centre is a mean and needn't be a level. Weight in a distant band can pull a mark far out, and the centre too.", "Densities of states are of both spins, and are converged to about 5%, except beside narrow peaks and in dips. Those at the Fermi level are averaged over about 0.1 eV, so beside a steep edge they take in its tail.", "The rest of the states lies in shells that aren't named, such as most elements' outer s, or in no orbital, as between the atoms. Most metals' empty p shells aren't projected on, so their neighbours' counts and shares take in part of that weight.", "These states are calculated without spin–orbit coupling, which would split Ta 5d."], "values": {"filled_shells": {"Ta 5d": {"electrons_per_atom": 3.9, "centre_eV": -1.96, "lower_mark_eV": -3.9, "upper_mark_eV": -0.4}, "Nb 4d": {"electrons_per_atom": 4.3, "centre_eV": -1.72, "lower_mark_eV": -3.7, "upper_mark_eV": -0.3}, "Mo 4d": {"electrons_per_atom": 5.3, "centre_eV": -1.96, "lower_mark_eV": -3.9, "upper_mark_eV": -0.5}}, "states_at_the_fermi_level_per_eV_per_atom": 0.85, "mean_states_per_eV_per_atom_in_ranges_from_the_fermi_level": {"−1.5 to 0 eV": 1.32, "−0.3 to 0 eV": 1.07, "0 to 0.3 eV": 0.64, "0 to 1.5 eV": 0.45}, "shares_at_the_fermi_level_percent": {"Mo 4d": 36, "Ta 5d": 35, "Nb 4d": 13, "the rest": 16}, "states_at_the_fermi_level_per_eV_per_atom_of_its_element": {"Ta 5d": 0.59, "Nb 4d": 1.09, "Mo 4d": 0.76}}, "structure": {"cell": {"a": 3.226, "c": 16.246}, "sites": [["Ta", "1a", 0, 0, 0], ["Ta", "2g", 0, 0, 0.1972], ["Ta", "2g", 0, 0, 0.3933], ["Nb", "1d", 0.5, 0.5, 0.5], ["Mo", "2h", 0.5, 0.5, 0.0987], ["Mo", "2h", 0.5, 0.5, 0.2974]], "relaxed_in": "r²SCAN", "starting_structure": "a calculated one from the Alexandria database"}, "ground_state": {"method": "r²SCAN", "program": "our DFT code", "energy_above_hull_meV_per_atom": 13, "magnetic_order": "none"}, "notes_on_the_results": {"notes": ["Within 1.5 eV of the Fermi level the density of states, per eV and atom and averaged over about 0.1 eV, is highest (1.71) at −0.70 eV. It stays above half of that from −2.28 to −0.03 eV, which reaches beyond those 1.5 eV. Within 1.5 eV of the Fermi level it is lowest (0.29) at +1.40 eV."]}, "run_times": {"this_property": ["Our DFT code, r²SCAN single point with density of states (10 atoms, 363 k-points, 1,600-point k-mesh for the density of states): 16 s on 16 vCPUs (AMD EPYC)."]}}